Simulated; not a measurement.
{"step": "CH2CNHCH2* → CH2CNHCH* + H*", "face": "Ru(0001)", "about": "Part of a network of reactions for the thermal atomic layer deposition of Ru on itself. The slab was cut from the crystal at rev-vdW-DF2's lattice (a = 2.711, c = 4.276 Å), and is 6.4 Å thick, with its lowest 50% of atoms held. In rev-vdW-DF2's tests of this slab with Cl, CO and an adatom, a finer k-mesh than the energies' moved an energy of adsorption by up to 0.01 eV (0.5%), a wider cell (where the site was the same) by 0.01 eV (0.6%), and more held layers by 0.07 eV (3.3%), where the percentages are of those energies' mean size.", "method": "Plane-wave PAW DFT in our DFT code. rev-vdW-DF2 made the structures and vibrations, from starts that learned potentials proposed, and r²SCAN+rVV10, optB88-vdW and RPBE are single points on those structures. optB88-vdW is close kin to rev-vdW-DF2, so their agreement shows little, and RPBE has no dispersion, so it binds large fragments too weakly. A star marks what is adsorbed. Each fragment is alone in its cell on a clean face, where a film that grows is crowded and rough. Energies are electronic, with no zero-point energy unless they say so. The slab is Ru64, with its lowest 32 atoms held, in a cell of 1.02 nm² by 22.5 Å, with a dipole correction. Its k-mesh is 2×2 shifted for structures and 3×3 shifted for energies, which are extrapolated from a Gaussian smearing of 0.2 eV. Each energy had a search for lower electronic states. rev-vdW-DF2's also tested for a magnet, and the other methods have spin only where it found one. Wavenumbers are with the slab held still, so by the reduced mass the stretch of a bond to one of its atoms is too low, by up to about half where that atom is much the lighter. Reactants and products are each at their lowest found, and apart, from runs that aren't among those timed here. Atoms count as bonded within 1.22 times the sum of their covalent radii plus 0.1 Å, and hollows of different stacking aren't told apart.", "search": "The learned potential PET-MAD began 18 scans and 40 guesses with the bonds half made, and refined the lowest, which it also tried at 24 other places. Another learned potential climbed from 32 copies of the lowest tops. DFT tried 2 of the lowest paths, and a lower one may exist. Moves between sites and conformers are taken to be faster than the step. One calculator jumped between all these structures, which is the likely cause of any warning on its trajectory's energy.", "known_errors": ["Against 15 barriers of small molecules on Ru, Rh, Ir and NiAl, derived from measurements (three are those of functionals that match molecular beams, one of them RPBE), the mean absolute error was 0.41 eV (46% of the mean size) in rev-vdW-DF2, 0.50 (55%) in r²SCAN+rVV10, 0.35 (39%) in optB88-vdW and 0.16 (18%) in RPBE. On average rev-vdW-DF2 put the 7 from the gas 0.56 eV (77%) too low, the 5 splittings on the surface 0.29 eV (31%) too low and the 3 recombinations 0.28 eV (22%) too high. In rev-vdW-DF2, 29 differences between them of over 0.2 eV (0.87 on average) were 58% off, and 86% had the right sign. So rev-vdW-DF2 missed our pass mark (0.2 eV and 25%, with differences under 50% off and 85% right in sign). RPBE met it. Trends between faces are barely tested. No measured case had a halogen, a precursor or a large ligand, or was on Mo or a silicide.", "A random 162 steps were searched again on PET-MAD alone, about three times as hard and from another seed. In rev-vdW-DF2 its top was over 0.1 eV lower (about 14% of a typical barrier) in 24, and that much higher in 11. Only 10 of the lower ones were converged saddles that lead to the products, and those were at most 0.5 eV lower.", "As a test of the program alone, VASP made r²SCAN+rVV10 single points on the same structures for 1099 steps of smaller fragments without spin. Its barriers differed from our DFT code's by a mean 0.004 eV (0.6% of their mean size), and by at most 0.03."], "outcome": "The top is a saddle that was converged on DFT's forces, with a negative curvature along its mode. DFT relaxations from its two sides gave the structures before and after it. Those could stop at 0.05 eV/Å, so either may be a shelf and no true minimum.", "top_above_the_reactants_eV": {"rev-vdW-DF2": 0.49, "r²SCAN+rVV10": 0.42, "optB88-vdW": 0.61, "RPBE": 0.59, "range": "0.19 eV, 36% of their mean size (0.19 eV without RPBE)"}, "reaction_energy_eV": {"rev-vdW-DF2": -0.12, "r²SCAN+rVV10": -0.2, "optB88-vdW": -0.02, "RPBE": -0.04, "range": "0.18 eV, of values near zero (0.18 eV without RPBE)", "signs": "too near zero to tell"}, "rates": {"about": "By transition-state theory, at kT/h over the highest in free energy of the top and the two sides, with no tunnelling, diffusion or count of equivalent paths. Where two fragments meet, a constant is per site, and is to be multiplied by both coverages. The adsorbate's atoms vibrate harmonically on a rigid slab, with imaginary modes and those under 50 cm⁻¹ raised to that, which understates the entropy of what is loosely bound.", "°C": [200, 300, 400], "forward": {"rev-vdW-DF2_zero_point_change_to_the_top_eV": -0.17, "rev-vdW-DF2_prefactor_over_the_top_at_300_°C_per_s": "8.9e+12", "log10_rate_constant_per_s": {"rev-vdW-DF2": [9.4, 10.1, 10.6], "r²SCAN+rVV10": [10.1, 10.7, 11.1], "optB88-vdW": [8.2, 9.1, 9.7], "RPBE": [8.4, 9.2, 9.8], "range": [1.9, 1.6, 1.4], "range_without_RPBE": [1.9, 1.6, 1.4]}}, "backward": {"rev-vdW-DF2_zero_point_change_to_the_top_eV": -0.02, "rev-vdW-DF2_prefactor_over_the_top_at_300_°C_per_s": "1.1e+13", "log10_rate_constant_per_s": {"rev-vdW-DF2": [6.6, 7.8, 8.6], "r²SCAN+rVV10": [6.5, 7.7, 8.5], "optB88-vdW": [6.4, 7.6, 8.5], "RPBE": [6.4, 7.6, 8.5], "range": [0.2, 0.2, 0.1], "range_without_RPBE": [0.2, 0.2, 0.1]}}}, "in_rev-vdW-DF2": {"apart": {"CH2CNHCH2*": "C to 1 Ru (×2); C to 3 Ru; N to 1 Ru", "CH2CNHCH*": "C to 2 Ru; N to 1 Ru; C to 3 Ru; C to 1 Ru", "H*": "H to 3 Ru"}, "along_the_path": {"before": {"eV_against_the_top_on_the_structures_mesh": -0.49, "parting_C7–H8_Å": 1.1, "bonded": "C to 1 Ru (×2); C to 3 Ru; N to 1 Ru"}, "top": {"eV_against_the_top_on_the_structures_mesh": 0.0, "parting_C7–H8_Å": 1.54, "bonded": "C to 1 Ru; C to 3 Ru (×2); N to 1 Ru; H to 1 Ru"}, "after": {"eV_against_the_top_on_the_structures_mesh": -0.6, "parting_C7–H8_Å": 2.93, "bonded": "C to 1 Ru; C to 3 Ru (×2); N to 1 Ru; H to 3 Ru"}}, "at_the_top": {"bonds_to_the_slab_Å": {"C1–Ru(s)": [2.21], "C4–Ru(s)": [2.04, 2.41, 2.48], "N5–Ru(s)": [2.2], "C7–Ru(s)": [2.05, 2.21, 2.52], "H8–Ru(s)": [1.69]}, "own_bonds_Å": {"C1–H2": 1.09, "C1–H3": 1.1, "C1–C4": 1.43, "C4–N5": 1.41, "N5–H6": 1.03, "N5–C7": 1.43, "C7–H9": 1.1}, "bader_charge_e": -0.6, "bader_charges_e": {"C1": -0.15, "H2": 0.04, "H3": 0.01, "C4": 0.1, "N5": -1.08, "H6": 0.4, "C7": 0.05, "H8": -0.03, "H9": 0.06}, "work_function_eV": {"clean": 5.3, "with_it": 4.34}, "d_band_centre_of_the_bonded_atoms_when_clean_eV": -1.46, "largest_move_of_a_slab_atom_Å": 0.13, "wavenumbers_cm-1": "821i 129 196 226 325 341 405 453 503 536 605 645 692 852 862 893 1054 1070 1197 1233 1394 1412 1780 2914 2952 3038 3332", "structure_Å": "C1 0.00 0.00 2.19; H2 0.84 0.66 2.43; H3 -0.09 -0.85 2.88; C4 -1.19 0.61 1.68; N5 -2.42 0.07 2.13; H6 -2.40 -0.60 2.91; C7 -3.69 0.47 1.61; H8 -3.81 1.99 1.78; H9 -4.49 0.10 2.28; Ru(s) 0.16 -0.56 0.06; Ru(s) -2.59 -0.65 0.06; Ru(s) -1.19 1.84 0.05; Ru(s) -5.31 -0.60 0.02; Ru(s) -3.93 1.84 0.11"}}, "run_times": ["a search for a fragment's poses with the learned potential PET-MAD (73 atoms): 160 s on 16 vCPUs (AMD EPYC).", "a search for a step's saddles with the learned potential PET-MAD (73 atoms): 408 s on 16 vCPUs (AMD EPYC).", "rev-vdW-DF2 search for a saddle and its ends in our DFT code, with the learned potential PET-MAD choosing the steps (73 atoms): 434 s on 16 vCPUs (AMD EPYC).", "rev-vdW-DF2 relaxation of a slab in our DFT code (64 atoms): 29 s on 16 vCPUs (AMD EPYC).", "rev-vdW-DF2 single point on a slab in our DFT code, with a search for lower electronic states, 3 runs (64 to 73 atoms): 16 to 310 s each on 16 vCPUs (AMD EPYC).", "r²SCAN+rVV10 single point on a slab in our DFT code, with a search for lower electronic states, 2 runs (64 to 73 atoms): 124 to 130 s each on 16 vCPUs (AMD EPYC).", "optB88-vdW single point on a slab in our DFT code, with a search for lower electronic states, 2 runs (64 to 73 atoms): 32 to 41 s each on 16 vCPUs (AMD EPYC).", "RPBE single point on a slab in our DFT code, with a search for lower electronic states, 2 runs (64 to 73 atoms): 24 to 41 s each on 16 vCPUs (AMD EPYC).", "searches for saddles and their ends with a learned potential, and not DFT (73 atoms): 19 s on one shared H100.", "rev-vdW-DF2 force constants of an adsorbate by finite differences in our DFT code, 2 runs (73 atoms): 260 to 425 s each on 16 vCPUs (AMD EPYC)."]}